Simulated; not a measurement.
{"series": "exchange with a surface group, as the crystal changes (reaction: H₂(g) + Cl* → H* + HCl(g); face: (11-20); cover of the other sites: none; other atom's group: H)", "what_changes": "the crystal", "about": "These values are gathered from the members' own records, and the series may have further members that aren't given here. A pair of members is compared in the methods that have both. The methods disagree on it if two put it in opposite orders, each by more than any stated margin, and it's otherwise too close to tell if one is within that margin. Signs are counted likewise. A percentage is null where the mean size is within the margin. Agreement between methods doesn't show that they're right.", "quantities": [{"quantity": "the largest rise on the whole way from the reactants to the products, any desorption included, in eV", "methods_and_checks": ["Plane-wave PAW DFT on slabs in the DFT code, with no zero-point terms. A learned potential proposed the structures, r²SCAN+rVV10 converged them, and any other method is a single point on those. This sort of step hasn't been checked against measurements. Where 17 of our saddles' energies from the gas were set against experiments, mostly for small molecules on silicon and metals, r²SCAN+rVV10 was off by 0.38 eV on average (70% of their mean size), and too low in 16. On the same structures the error was 0.30 eV (55%) in rev-vdW-DF2, 0.28 eV (51%) in RPBE. RPBE has no dispersion term, so can put a state that dispersion binds, as it does a large adsorbed molecule, far too high. The methods' agreement is therefore also counted without it."], "members": [{"member": "GaN, at a surface Ga atom", "note": "Its own record lists a doubt. In its lowest product the fragment is on a neighbouring Ga atom, and the group's own site is bare, so the reaction energy includes any difference between those sites.", "r²SCAN+rVV10": 1.4, "HSE06-D3(BJ)": 1.41, "rev-vdW-DF2": 1.22, "RPBE": 1.19, "ωB97M-V": 1.37}, {"member": "InN, at a surface In atom", "note": "Its own record lists a doubt. In its lowest product the fragment is on a neighbouring In atom, and the group's own site is bare, so the reaction energy includes any difference between those sites.", "r²SCAN+rVV10": 1.43, "HSE06-D3(BJ)": 1.44, "rev-vdW-DF2": 1.28, "RPBE": 1.03}], "agreement": {"margin": 0.03, "all methods but RPBE": {"on_each_member's_sign": {"agree": 2, "disagree": 0}, "on_each_pair's_order": {"agree": 0, "disagree": 0, "too_close_to_tell": 1}}, "all methods": {"on_each_member's_sign": {"agree": 2, "disagree": 0}, "on_each_pair's_order": {"agree": 0, "disagree": 1}}, "HSE06-D3(BJ) against r²SCAN+rVV10": {"on_each_member's_sign": {"agree": 2, "disagree": 0}, "on_each_pair's_order": {"agree": 0, "disagree": 0, "too_close_to_tell": 1}, "mean_difference": 0.01, "mean_absolute_difference_as_percent_of_the_mean_size": 0.7, "mean_absolute_difference_in_changes_between_members_as_percent_of_their_mean_size": 0.0}, "rev-vdW-DF2 against r²SCAN+rVV10": {"on_each_member's_sign": {"agree": 2, "disagree": 0}, "on_each_pair's_order": {"agree": 0, "disagree": 0, "too_close_to_tell": 1}, "mean_difference": -0.165, "mean_absolute_difference_as_percent_of_the_mean_size": 11.7, "mean_absolute_difference_in_changes_between_members_as_percent_of_their_mean_size": 100.0}, "RPBE against r²SCAN+rVV10": {"on_each_member's_sign": {"agree": 2, "disagree": 0}, "on_each_pair's_order": {"agree": 0, "disagree": 0, "too_close_to_tell": 1}, "mean_difference": -0.305, "mean_absolute_difference_as_percent_of_the_mean_size": 21.6, "mean_absolute_difference_in_changes_between_members_as_percent_of_their_mean_size": 633.3}}}, {"quantity": "the adsorption energy, in eV", "methods_and_checks": ["Plane-wave PAW DFT on slabs in the DFT code, with no zero-point terms. A learned potential proposed the structures, r²SCAN+rVV10 converged them, and any other method is a single point on those. This sort of step hasn't been checked against measurements. Where 17 of our saddles' energies from the gas were set against experiments, mostly for small molecules on silicon and metals, r²SCAN+rVV10 was off by 0.38 eV on average (70% of their mean size), and too low in 16. On the same structures the error was 0.30 eV (55%) in rev-vdW-DF2, 0.28 eV (51%) in RPBE. RPBE has no dispersion term, so can put a state that dispersion binds, as it does a large adsorbed molecule, far too high. The methods' agreement is therefore also counted without it."], "members": [{"member": "GaN, at a surface Ga atom", "note": "Its own record lists a doubt. In its lowest product the fragment is on a neighbouring Ga atom, and the group's own site is bare, so the reaction energy includes any difference between those sites.", "r²SCAN+rVV10": -0.2, "HSE06-D3(BJ)": -0.21, "rev-vdW-DF2": -0.12, "RPBE": 0.08, "ωB97M-V": -0.21}, {"member": "InN, at a surface In atom", "note": "Its own record lists a doubt. In its lowest product the fragment is on a neighbouring In atom, and the group's own site is bare, so the reaction energy includes any difference between those sites.", "r²SCAN+rVV10": -0.14, "HSE06-D3(BJ)": -0.17, "rev-vdW-DF2": -0.09, "RPBE": 0.04}], "agreement": {"margin": 0.03, "all methods but RPBE": {"on_each_member's_sign": {"agree": 2, "disagree": 0}, "on_each_pair's_order": {"agree": 0, "disagree": 0, "too_close_to_tell": 1}}, "all methods": {"on_each_member's_sign": {"agree": 0, "disagree": 2}, "on_each_pair's_order": {"agree": 0, "disagree": 1}}, "HSE06-D3(BJ) against r²SCAN+rVV10": {"on_each_member's_sign": {"agree": 2, "disagree": 0}, "on_each_pair's_order": {"agree": 1, "disagree": 0}, "mean_difference": -0.02, "mean_absolute_difference_as_percent_of_the_mean_size": 11.8, "mean_absolute_difference_in_changes_between_members_as_percent_of_their_mean_size": 33.3}, "rev-vdW-DF2 against r²SCAN+rVV10": {"on_each_member's_sign": {"agree": 2, "disagree": 0}, "on_each_pair's_order": {"agree": 0, "disagree": 0, "too_close_to_tell": 1}, "mean_difference": 0.065, "mean_absolute_difference_as_percent_of_the_mean_size": 38.2, "mean_absolute_difference_in_changes_between_members_as_percent_of_their_mean_size": 50.0}, "RPBE against r²SCAN+rVV10": {"on_each_member's_sign": {"agree": 0, "disagree": 2}, "on_each_pair's_order": {"agree": 0, "disagree": 1}, "mean_difference": 0.23, "mean_absolute_difference_as_percent_of_the_mean_size": 135.3, "mean_absolute_difference_in_changes_between_members_as_percent_of_their_mean_size": 166.7}}}, {"quantity": "the reaction energy, in eV", "methods_and_checks": ["Plane-wave PAW DFT on slabs in the DFT code, with no zero-point terms. A learned potential proposed the structures, r²SCAN+rVV10 converged them, and any other method is a single point on those. This sort of step hasn't been checked against measurements. Where 17 of our saddles' energies from the gas were set against experiments, mostly for small molecules on silicon and metals, r²SCAN+rVV10 was off by 0.38 eV on average (70% of their mean size), and too low in 16. On the same structures the error was 0.30 eV (55%) in rev-vdW-DF2, 0.28 eV (51%) in RPBE. RPBE has no dispersion term, so can put a state that dispersion binds, as it does a large adsorbed molecule, far too high. The methods' agreement is therefore also counted without it."], "members": [{"member": "GaN, at a surface Ga atom", "note": "Its own record lists a doubt. In its lowest product the fragment is on a neighbouring Ga atom, and the group's own site is bare, so the reaction energy includes any difference between those sites.", "r²SCAN+rVV10": 1.05, "HSE06-D3(BJ)": 1.06, "rev-vdW-DF2": 0.96, "RPBE": 0.76, "ωB97M-V": 1.01}, {"member": "InN, at a surface In atom", "note": "Its own record lists a doubt. In its lowest product the fragment is on a neighbouring In atom, and the group's own site is bare, so the reaction energy includes any difference between those sites.", "r²SCAN+rVV10": 1.2, "HSE06-D3(BJ)": 1.17, "rev-vdW-DF2": 1.1, "RPBE": 0.95}], "agreement": {"margin": 0.03, "all methods but RPBE": {"on_each_member's_sign": {"agree": 2, "disagree": 0}, "on_each_pair's_order": {"agree": 1, "disagree": 0}}, "all methods": {"on_each_member's_sign": {"agree": 2, "disagree": 0}, "on_each_pair's_order": {"agree": 1, "disagree": 0}}, "HSE06-D3(BJ) against r²SCAN+rVV10": {"on_each_member's_sign": {"agree": 2, "disagree": 0}, "on_each_pair's_order": {"agree": 1, "disagree": 0}, "mean_difference": -0.01, "mean_absolute_difference_as_percent_of_the_mean_size": 1.8, "mean_absolute_difference_in_changes_between_members_as_percent_of_their_mean_size": 26.7}, "rev-vdW-DF2 against r²SCAN+rVV10": {"on_each_member's_sign": {"agree": 2, "disagree": 0}, "on_each_pair's_order": {"agree": 1, "disagree": 0}, "mean_difference": -0.095, "mean_absolute_difference_as_percent_of_the_mean_size": 8.4, "mean_absolute_difference_in_changes_between_members_as_percent_of_their_mean_size": 6.7}, "RPBE against r²SCAN+rVV10": {"on_each_member's_sign": {"agree": 2, "disagree": 0}, "on_each_pair's_order": {"agree": 1, "disagree": 0}, "mean_difference": -0.27, "mean_absolute_difference_as_percent_of_the_mean_size": 24.0, "mean_absolute_difference_in_changes_between_members_as_percent_of_their_mean_size": 26.7}}}]}